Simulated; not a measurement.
{"formula": "Ba2MnUO6", "space_group": "Fm-3m", "property": "relaxed structure and formation energy", "method": {"name": "r²SCAN+U (U = 1.7 eV on Mn and 1 eV on uranium)", "program": "dft", "known_error": "On oxides and halides of Ce and uranium in our tests, it missed measured formation enthalpies by 0.04 eV per atom on average."}, "notes": ["The values with spin–orbit coupling rest on a further run, with no atom moved and the spins started along c. All the others leave it out.", "The hull is built from a list of measured and predicted phases of these elements, in the same method. Most of those were relaxed by a learned potential and then loosely by DFT, which in a few left the potential's cell as it was.", "The energies of the metals with a U, and of O₂, F₂ and Cl₂, each have a shift that is fitted to measured formation enthalpies.", "The formation energy is relative to bcc Ba, Mn's fitted energy, uranium's fitted energy and O₂'s fitted energy.", "Our list of phases has no other structure of this formula, so none was compared.", "Uranium has no stable isotope, so this crystal is radioactive.", "The formation energy isn't corrected for spin–orbit coupling.", "In our tests on oxides of divalent Mn or Ni, the gap in r²SCAN with a U was mostly too narrow, by up to 1.8 eV.", "r²SCAN+U can choose the wrong magnetic order, or give one to a crystal that really has none."], "caution": "Some of these results are doubtful; see the notes after them.", "structure": {"cell": {"a": 8.484}, "sites": [["Ba", "8c", 0.25, 0.25, 0.25], ["Mn", "4a", 0, 0, 0], ["U", "4b", 0.5, 0.5, 0.5], ["O", "24e", 0.2542, 0, 0]], "relaxed_in": "r²SCAN+U (U = 1.7 eV on Mn and 1 eV on uranium)", "before_relaxation": {"source": "a calculated one from the Materials Project", "space_group": "Fm-3m", "cell": {"a": 8.575}, "sites": [["Ba", "8c", 0.25, 0.25, 0.25], ["Mn", "4a", 0, 0, 0], ["U", "4b", 0.5, 0.5, 0.5], ["O", "24e", 0.2556, 0, 0]]}}, "values": {"formation_energy_eV_per_atom": -3.117, "energy_above_hull_meV_per_atom": 0, "band_gap_eV": 1.12, "gap_is_direct": true, "least_direct_gap_eV": 1.12, "density_g_per_cm3": 7.22, "volume_Å3_per_atom": 15.27, "magnetic_order": "ferromagnetic", "kind_of_order_is_decided_in_this_method": true, "net_moment_μB_per_formula_unit": 5.0, "band_gap_with_spin_orbit_eV": 1.03, "dimensions_of_bonding": 3, "is_polar": false, "nearest_neighbours_Å": {"U–O": 2.09, "Mn–O": 2.16, "Ba–O": 3.0}, "neighbours": {"Ba": "12 O at 3.00 Å [BaO₁₂ cuboctahedron]", "Mn": "6 O at 2.16 Å [MnO₆ octahedron]", "U": "6 O at 2.09 Å [UO₆ octahedron]", "O": "1 U at 2.09 Å, 1 Mn at 2.16 Å and 4 Ba at 3.00 Å"}, "shortest_distances_of_other_pairs_Å": {"Ba–Mn": 3.67, "Ba–U": 3.67}, "lowest_mixture_of_other_formulas": [{"formula": "Ba2U2O7", "space_group": "Imma", "share_of_atoms": 0.55, "formation_energy_eV_per_atom": -3.538, "structure_is_from": "the Materials Project"}, {"formula": "Ba2Mn2O5", "space_group": "Ama2", "share_of_atoms": 0.45, "formation_energy_eV_per_atom": -2.559, "structure_is_from": "our own calculations"}], "energy_above_that_mixture_meV_per_atom": -20}, "measured": ["Measured at an unlisted temperature: a = 8.469 Å (Grenet et al., Annales de Chimie (Paris), page 231, 1972; COD 1001128). The relaxed volume is 0.5% larger. Only the cell is compared, since that entry's coordinates are uncertain."], "notes_on_the_results": {"notes": ["A learned potential took the relaxation's first steps, and DFT finished it. Its relaxation looked for no distortion of lower symmetry, except any that an order of spins or orbitals brings. A separate calculation of its harmonic phonons, in the same method, gave an imaginary mode. That may mean that the crystal would distort at 0 K, but in a metal or a magnet it can also be only an error of that calculation. These values are for the structure as given.", "Through its 12 O, Ba shares faces with 6 Ba, 4 Mn and 4 U, and corners with 12 Ba. Through its 6 O, Mn shares faces with 8 Ba, and corners with 6 U. Through its 6 O, U shares faces with 8 Ba, and corners with 6 Mn.", "The relaxed crystal is itself among the listed phases, one from the Materials Project, and the Materials Project or the COD lists a sample in its space group.", "Occupations of the d and f shells' natural orbitals, out of 1 for each spin, with U = 1.7 eV on Mn and 1 eV on uranium: Mn, majority 0.99 × 3, 0.96 × 2 and minority 0.10 × 2, 0.03 × 3; U, majority 0.34 × 3, 0.14 × 3, 0.00 and minority 0.25 × 3, 0.13 × 3, 0.00.", "The band gap is direct, at L. Both edges of the gap belong to the majority spin."]}, "run_times": {"relaxation_and_ground_state": ["r²SCAN+U single point, 7 runs (spin-polarised): from 8 s (10 atoms, 4×4×4 k-mesh, light settings) to 35 s (40 atoms, 16 k-points, light settings) on 4 vCPUs (AMD EPYC), summing to 2.2 min.", "r²SCAN+U single point (20 atoms, 216 k-points, spin-polarised): 24 s on 16 vCPUs (AMD EPYC).", "r²SCAN+U relaxation (10 atoms, 4×4×4 k-mesh, spin-polarised, 5 steps): 31 s on 4 vCPUs (AMD EPYC).", "r²SCAN+U single point with band energies, 3 runs (10 atoms, spin-polarised): from 15 s (4×4×4 k-mesh, bands at 11 k-points) to 22 s (432 k-points, bands at 21 k-points) on 4 vCPUs (AMD EPYC), summing to 55 s.", "r²SCAN+U+SOC single point with band energies (10 atoms, 4×4×4 k-mesh, bands at 11 k-points): 63 s on 4 vCPUs (AMD EPYC).", "Together these used 25 vCPU-minutes."]}}